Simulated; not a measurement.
{"formula": "ZnBeSi2N4", "space_group": "I-4", "property": "point defect", "of": {"defect": "Si vacancy", "site": ["Si", "2d", 0, 0.5, 0.75]}, "method": {"name": "r²SCAN supercell at one k-point, searched from several starting structures in PBEsol, corrected for its size, and set against HSE06's band edges", "program": "VASP 6.6.1, with our DFT code for the band edges and the permittivity, and pydefect 0.10.1 for the correction"}, "notes": ["At a charge of −2 or above, the vacancy's holes can bond the anions around it in many ways. So further starting structures brought those anions together, or moved one towards the empty site. The most promising new structures, if any, were also relaxed in r²SCAN, and count where it finds them clearly lower. A still lower one isn't ruled out.", "The remaining notes are on the crystal's structure and ground state.", "The gap in r²SCAN is typically 20 to 30% too narrow, by our tests."], "caution": "Some of these results are doubtful; see the notes after them.", "values": {"stable_charges": null, "transition_levels": null, "formation_energy_with_fermi_level_at_valence_band_top_eV": null, "formation_energy_with_fermi_level_in_mid_gap_eV": null}, "structure": {"cell": {"a": 4.24, "c": 8.256}, "sites": [["Zn", "2a", 0, 0, 0], ["Be", "2c", 0, 0.5, 0.25], ["Si", "2b", 0, 0, 0.5], ["Si", "2d", 0, 0.5, 0.75], ["N", "8g", 0.219, 0.2311, 0.6336]], "relaxed_in": "r²SCAN", "starting_structure": "a calculated one from the Open Quantum Materials Database"}, "ground_state": {"method": "r²SCAN", "program": "our DFT code", "energy_above_hull_meV_per_atom": 51, "magnetic_order": "none"}, "notes_on_the_results": {"notes": ["Charges from +4 to −4 were calculated, in a supercell of 96 atoms whose images lie 9.9 Å apart. There, at one mean-value k-point, away from Γ, VASP relaxed 59 defect structures with PBEsol, and then, with r²SCAN, the best at each charge that the defect held. A relaxation stops, often at its first step in the second functional, once it is predicted to gain under 4 meV more in the first or 8 meV in the second, and that gain is counted. One that runs out of steps may have up to 50 meV left. The size correction (after Kumagai and Oba) uses a static permittivity of 8.7 to 9.1 by axis. Of two sites it is on the one that is lowest at a charge of −4, by 1.01 eV in PBEsol. Its other charges were started only there, and on another site its levels may differ.", "The band edges are HSE06's, by our DFT code, 4.8 eV apart. Aligned by the mean electrostatic potential, HSE06's valence-band top lies 0.75 eV below r²SCAN's, and its conduction-band bottom 0.01 eV below r²SCAN's, whose gap is 4.04 eV with the supercell's settings. Unless it is said below, a deep level stays put while those edges move, so its depth changes by that edge's shift.", "The defect's levels aren't settled, since at a charge of −2 a run didn't finish or didn't settle.", "The study goes on without counting those runs of the defect, so none of the numbers below is settled. That leaves no calculated state at a charge of −2, though one there may be stable. It may lie far lower, so any formation energy below may be far too high, and any charge beyond those that were calculated is a guess. As the Fermi level rises through the gap, the defect's charge goes from +4 to +3, then +2, then 0, then −1, then −3, then −4. (+4/+3) lies 0.69 eV above the valence-band top and 4.09 eV below the conduction-band bottom. (+3/+2) lies 0.94 eV above the valence-band top and 3.84 eV below the conduction-band bottom. (+2/0) lies 1.67 eV above the valence-band top and 3.11 eV below the conduction-band bottom. It takes more than one electron at once (negative U), and there the charge +1 lies 0.10 eV higher. (0/−1) lies 2.03 eV above the valence-band top and 2.76 eV below the conduction-band bottom. (−1/−3) isn't settled: at a charge of −2, a state that holds its hole may be missing. The charge of −1 may not be stable at all, since the state at a charge of −2 may lie lower. (−3/−4) lies 3.92 eV above the valence-band top and 0.86 eV below the conduction-band bottom: its hole traps itself on a single N (one with 1 Be, 1 Si and 1 Zn neighbours). That comes from the closed shell's own orbital, counted from the band edge, which avoids the self-interaction that spreads such a carrier. This level moves with that edge, so HSE06's shift is no part of its depth.", "At a charge of −4, its 4 nearest N (at first 1.76 Å away) move about 0.3 Å outwards. At a charge of −1, with three unpaired electrons and 78% of the atoms' spin on four N, its 4 nearest N (at first 1.76 Å away) move about 0.3 Å outwards. At a charge of 0, with four unpaired electrons and 72% of the atoms' spin on four N, its 4 nearest N (at first 1.76 Å away) move about 0.35 Å outwards. At a charge of +2, one N atom nearby moves 1.9 Å, into the empty site, and then has 3 N at 1.50 to 1.55 Å. At a charge of +3, with one unpaired electron and 46% of the atoms' spin on one N, one N atom nearby moves 2.1 Å, into the empty site, and then has 3 N at 1.42 to 1.45 Å. At a charge of −3 the defect has the trapped hole. 66% of its orbital is on one N. The N's bond to Be, of 1.60 Å, lengthens by 0.08 Å, its bond to Si, of 1.63 Å, lengthens by 0.07 Å, and its bond to Zn, of 1.87 Å, lengthens by 0.03 Å.", "Formation energy, not settled: 8.06 eV with the Fermi level in mid-gap (3.44 eV at the valence-band top and 1.50 eV at the conduction-band bottom), under the conditions of growth that favour the defect most, with a chemical potential, counted from the element at 0 K, of −1.81 eV for Si, in equilibrium with N₂ gas at 1000 K and 1 bar, elemental Zn and solid ZnSiN₂ from the Materials Project. Under the conditions that favour it least, it costs 0.56 eV more. These energies put the crystal 51 meV per atom above its competing phases of other formulas, so it is taken as level with them, which narrows the chemical potentials' range or fixes them.", "At a charge of 0 the defect can capture an electron from the conduction-band bottom, which frees 2.76 eV. Its luminescence isn't settled, since its levels aren't, so these numbers are only for information. The atoms then move, by 0.8 amu^½ Å in mass-weighted distance, and give 0.40 eV to phonons, so the emission peaks at 2.35 eV. Of that relaxation, 0.20 eV is the correction for the cell's size, mostly for the ions' polarisation beyond it. The motion and its forces are only those within the cell. By the forces that set off that motion, the phonons' mean energy is 84 meV, and so the Huang–Rhys factor is 4.8. That makes the band 0.43 eV wide at half its height in the cold, and 0.45 eV at 300 K. The two states' parabolas cross 3.4 eV up, which is the classical barrier to capture without light. Any error in HSE06's gap passes into these energies.", "These further numbers aren't settled. By r²SCAN's own states, at +4, +3, +2, +1, 0, −1, −3 and −4, without the trapped one, (−1/−3) lies 1.64 eV below the conduction-band bottom.", "Each charge's spin was chosen at a k-point that splits degenerate levels, and in PBEsol unless another came close there, so a higher one may be the true one. At a charge of +2 and +3 it has in effect become N on Si's site beside a vacancy of N. No barrier to that change was calculated, so a plain vacancy may persist, with other levels. Only the nearest neighbours are listed, so longer bonds may be left out."], "on_the_method": {"known_error": "This sort of defect wasn't checked systematically, but donors' levels deeper than 0.1 eV were 0.4 eV from measured ones on average, and anion vacancies' 0.6 eV; formation energies were 0.5 eV off for Schottky and Frenkel pairs, nearly all in halides, and a like calculation of neutral oxygen vacancies was 0.8 eV off."}}, "run_times": {"this_property": ["Our DFT code, r²SCAN single point (8 atoms, 128 k-points): 6 s on 4 vCPUs (Intel Xeon Platinum 8259CL).", "Our DFT code, HSE06 single point with band energies (8 atoms, 75 k-points, bands at 3 k-points): 19 s on 16 vCPUs (AMD EPYC).", "Our DFT code, r²SCAN single point with band energies (8 atoms, 245 k-points, bands at 4 k-points): 7 s on 4 vCPUs (AMD EPYC).", "Our DFT code, r²SCAN DFPT Γ-point phonons, permittivity and Born charges with their ground state (8 atoms, 128 k-points, further k-points of its own for the field's response): 12 s on 16 vCPUs (AMD EPYC).", "pydefect, finite-size charge corrections, 63 runs: 2 to 7 s each on 4 vCPUs, summing to 2.8 min.", "Its runs, timed or not, include those on the perfect crystal, and any on an element, but not those behind its hull of competing phases."]}}